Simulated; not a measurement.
{"formula": "SbF5", "space_group": "C2/c", "property": "large polarons", "method": {"name": "r²SCAN+rVV10, by Fröhlich's model and Feynman's solution of it, from the band masses, the Born charges and the vibrations at Γ, with the response to a field in r²SCAN", "program": "dft", "known_error": "In our tests on six simple semiconductors and halides, the electrons' coupling lay within 20% of the value that follows from measurements in five (listed by Devreese, arXiv:cond-mat/0004497) and was half of it in CuCl (whose measured phonon we took from memory), and holes, edges of d or f bands and compounds of Pb, Bi or Po weren't tested."}, "notes": ["Spin–orbit coupling is left out. Where an edge is made of the levels of Sb, other than s levels, it can change that carrier's mass severalfold, and the other values change with the mass.", "Masses are in electron masses, at the polar phonons' energy from each band edge, and α is the Fröhlich coupling. The model leaves out short-range forces, which can trap a carrier whatever its α.", "Here k is in the reciprocal vectors of the cell that is given.", "The remaining notes are on the crystal's structure and ground state.", "The gap of a halide in r²SCAN+rVV10 is typically 25 to 35% too narrow, by our tests."], "caution": "Some of these results are doubtful; see the notes after them.", "structure": {"cell": {"a": 9.496, "b": 4.891, "c": 7.557, "beta": 113.87}, "sites": [["Sb", "4a", 0, 0, 0], ["F", "4e", 0, 0.1543, 0.25], ["F", "8f", 0.0925, 0.314, 0.959], ["F", "8f", 0.1924, 0.1523, 0.6382]], "relaxed_in": "r²SCAN+rVV10", "starting_structure": "a calculated one from the Alexandria database"}, "values": {"electron_frohlich_coupling": 4.09, "electron_polaron_binding_meV": 192, "electron_polaron_mass_m_e": 2.2, "hole_frohlich_coupling": 16.6, "hole_polaron_binding_meV": null, "hole_polaron_mass_m_e": null, "mean_longitudinal_polar_phonon_meV": 44}, "ground_state": {"method": "r²SCAN+rVV10", "program": "dft", "energy_above_hull_meV_per_atom": 0, "magnetic_order": "none"}, "notes_on_the_results": {"notes": ["ε∞ is 2.18 and ε₀ is 5.47, and 1/ε∞ − 1/ε₀, as a mean over directions, is 0.252. The longitudinal polar modes that screen most lie between 25 and 92 meV. One mean stands for them only roughly.", "Electrons, at Γ: the conductivity mass is 0.82, and α uses ⟨√m⟩² = 0.82. Summed over the polar modes, α is 4.09, and with a mean phonon of 44 meV the length √(ħ/2mω) is 10.3 Å. The polaron is bound by 192 meV, and its mass is 2.2.", "Holes, at the zone-boundary point k = (0.5, 0.5, 0): the conductivity mass is 11, and α uses ⟨√m⟩² = 13. Summed over the polar modes, α is 16.65, and with a mean phonon of 44 meV the length √(ħ/2mω) is 2.6 Å. The polaron is bound by 1430 meV, and its mass is 32000. With the band's anisotropy, the coupling is taken to add to the polaron's mass as α = 20.34 would in a round band. By direction and band, the masses run from about 6.0 to 33 or more, so one mass stands for them only roughly. The polaron's binding and mass count as no value, since so strongly coupled a carrier may well trap itself and hop, which a large polaron's model doesn't describe.", "The remaining notes are on the crystal's structure and ground state.", "The crystal's relaxation moved far from the starting structure."]}, "run_times": {"this_property": ["r²SCAN+rVV10 finite-difference Γ-point phonons with their ground state (12 atoms, 60 k-points): 30 s on 16 vCPUs (AMD EPYC).", "r²SCAN DFPT permittivity and Born charges with their ground state (12 atoms, 60 k-points, further k-points of its own for the field's response): 13 s on 16 vCPUs (AMD EPYC).", "r²SCAN+rVV10 single point with band energies, 2 runs (12 atoms, 60 k-points): 4 s (bands at 105 k-points) and 10 s (bands at 189 k-points) on 16 vCPUs (AMD EPYC).", "Together these used 15 vCPU-minutes."]}}